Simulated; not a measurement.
{"formula": "Zr2TiZn2", "space_group": "Cmmm", "property": "orbital make-up of the electronic states", "method": {"name": "r²SCAN, with Löwdin's projections of the states", "program": "our DFT code", "known_error": "In our tests on 61 crystals, our DFT code and VASP agreed within 0.05 eV on a centre and 1 point on a share nine times in ten, but another choice of orbitals often changes a share by 10 to 60% of itself, and typically moves a centre by 0.1 eV, or by 0.3 for an early metal's d and 0.7 for a metal's p."}, "notes": ["Our DFT code projects the states on free atoms' orbitals, made orthogonal by Löwdin's method, and our own script averages over energy, so counts and shares are approximate.", "A shell's centre is the mean energy of the middle 80% of its filled states, over all its element's atoms, and its marks are the means around their 10% and 90% points. Its count includes its share of the bonds, so a formally empty shell has one too.", "In our tests against measurement (in arXiv:1505.05245 and arXiv:2007.11150), r²SCAN put the d states of Zn and Cd 1.6 to 3.2 eV too high.", "Energies are from the Fermi level, and states are counted down to −17 eV. A shell may have gaps between its marks, so its centre is a mean and needn't be a level. Weight in a distant band can pull a mark far out, and the centre too.", "Densities of states are of both spins, and are converged to about 5%, except beside narrow peaks and in dips. Those at the Fermi level are averaged over about 0.1 eV, so beside a steep edge they take in its tail.", "The rest of the states lies in shells that aren't named, such as most elements' outer s, or in no orbital, as between the atoms. Most metals' empty p shells aren't projected on, so their neighbours' counts and shares take in part of that weight.", "The remaining notes are on the crystal's structure and ground state.", "r²SCAN can give a metal moments that are too large, or that the real one lacks, and can choose the wrong order."], "structure": {"cell": {"a": 4.123, "b": 13.994, "c": 3.261}, "sites": [["Zr", "4i", 0, 0.1174, 0], ["Ti", "2c", 0.5, 0, 0.5], ["Zn", "4j", 0, 0.2998, 0.5]], "relaxed_in": "r²SCAN", "starting_structure": "a calculated one from the Alexandria database"}, "values": {"filled_shells": {"Zr 4d": {"electrons_per_atom": 3.4, "centre_eV": -1.43, "lower_mark_eV": -4.2, "upper_mark_eV": -0.2}, "Ti 3d": {"electrons_per_atom": 2.8, "centre_eV": -0.98, "lower_mark_eV": -2.3, "upper_mark_eV": -0.2}, "Zn 3d": {"electrons_per_atom": 9.9, "centre_eV": -7.18, "lower_mark_eV": -7.6, "upper_mark_eV": -6.8}}, "states_at_the_fermi_level_per_eV_per_atom": 0.94, "mean_states_per_eV_per_atom_in_ranges_from_the_fermi_level": {"−1.5 to 0 eV": 1.05, "−0.3 to 0 eV": 1.17, "0 to 0.3 eV": 0.87, "0 to 1.5 eV": 0.75}, "shares_at_the_fermi_level_percent": {"Zr 4d": 54, "Ti 3d": 22, "Zn 3d": 1, "the rest": 23}, "states_at_the_fermi_level_per_eV_per_atom_of_its_element": {"Zr 4d": 1.27, "Ti 3d": 1.03, "Zn 3d": 0.023}}, "ground_state": {"method": "r²SCAN", "program": "our DFT code", "energy_above_hull_meV_per_atom": 80, "magnetic_order": "antiferromagnetic"}, "notes_on_the_results": {"notes": ["Within 1.5 eV of the Fermi level the density of states, per eV and atom and averaged over about 0.1 eV, is highest (1.28) at −0.25 eV. It stays above half of that from −1.83 to +0.42 eV, which reaches beyond those 1.5 eV. Within 1.5 eV of the Fermi level it is lowest (0.54) at +0.50 eV."]}, "run_times": {"this_property": ["Our DFT code, r²SCAN single point with density of states (10 atoms, 245 k-points, 1,690-point k-mesh for the density of states, spin-polarised): 78 s on 16 vCPUs (AMD EPYC)."]}}